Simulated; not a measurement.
{"formula": "C24H16Br4Cu2FeN8", "space_group": "P-1", "property": "band gap under pressure", "method": {"name": "r²SCAN+rVV10, from cells of slightly less and more volume with the shape and atoms relaxed, at 0 K", "program": "dft", "known_error": "In our tests of r²SCAN on nine mostly stiff crystals without moments, the gap's dE/d ln V was on average 1.0 eV from the measured one and its dE/dP 7 meV per GPa, though a soft crystal's error per GPa can be many times that."}, "notes": ["Its molecules, chains or layers are only weakly bound to one another, so the modulus, and any slope per GPa, is rough.", "The remaining notes are on the crystal's structure and ground state.", "r²SCAN+rVV10 puts Cu's and Ag's filled d levels too high, so such a compound's gap is typically 0.6 to 1.1 eV too narrow, and can close."], "caution": "Some of these results are doubtful; see the notes after them.", "values": {"gap_slope_with_pressure_meV_per_GPa": 7.0, "gap_slope_with_log_volume_eV": -0.13, "least_direct_gap_slope_with_log_volume_eV": -0.4, "hydrostatic_bulk_modulus_GPa": 18.3}, "structure": {"cell": {"a": 7.65, "b": 8.305, "c": 10.06, "alpha": 88.36, "beta": 90.59, "gamma": 89.23}, "sites": [["Cu", "2i", 0.506, 0.7118, 0.8185], ["Fe", "1a", 0, 0, 0], ["C", "2i", 0.0097, 0.4497, 0.7908], ["C", "2i", 0.0129, 0.674, 0.1161], ["C", "2i", 0.0558, 0.1331, 0.7315], ["C", "2i", 0.0624, 0.4133, 0.6636], ["C", "2i", 0.0834, 0.2523, 0.6348], ["C", "2i", 0.2979, 0.8102, 0.8727], ["C", "2i", 0.2814, 0.1857, 0.1477], ["C", "2i", 0.4133, 0.7259, 0.3775], ["C", "2i", 0.42, 0.5659, 0.3428], ["C", "2i", 0.458, 0.3634, 0.8585], ["C", "2i", 0.4674, 0.8462, 0.2897], ["C", "2i", 0.4683, 0.2009, 0.8319], ["N", "2i", 0.0118, 0.1699, 0.8561], ["N", "2i", 0.1835, 0.8831, 0.9193], ["N", "2i", 0.1674, 0.1152, 0.0991], ["N", "2i", 0.4854, 0.5212, 0.2261], ["H", "2i", 0.0131, 0.426, 0.183], ["H", "2i", 0.052, 0.6507, 0.0156], ["H", "2i", 0.0722, 0.0068, 0.7112], ["H", "2i", 0.0874, 0.508, 0.5904], ["H", "2i", 0.3727, 0.4711, 0.4087], ["H", "2i", 0.4012, 0.4039, 0.9504], ["H", "2i", 0.4235, 0.1125, 0.9045], ["H", "2i", 0.4607, 0.9721, 0.3146], ["Br", "2i", 0.1559, 0.1959, 0.4623], ["Br", "2i", 0.3349, 0.7746, 0.5504]], "relaxed_in": "r²SCAN+rVV10", "starting_structure": "a measured one from the Crystallography Open Database"}, "ground_state": {"method": "r²SCAN+rVV10", "program": "dft", "energy_above_hull_meV_per_atom": 339, "band_gap_eV": 1.85, "magnetic_order": "none"}, "notes_on_the_results": {"notes": ["With 2% less and more volume (steps of 0.02 in ln V), and the shape and atoms relaxed, the pressure changes by +0.40 and −0.34 GPa, which is a bulk modulus of 18.3 GPa. Each 1% of volume changes a by 0.44%, b by 0.17% and c by 0.38%, and the angles too.", "The r²SCAN+rVV10 gap changes by +1 meV when squeezed and by −4 meV when stretched, so dE/d ln V is −0.13 eV and dE/dP is 7.0 meV per GPa. The two sides differ, so that slope is rough.", "The least direct gap changes by +8 meV when squeezed and by −8 meV when stretched, so its dE/d ln V is −0.40 eV and its dE/dP is 21.6 meV per GPa.", "A slope of under 1 eV in the volume is within the method's error, so even its sign is unsure.", "The remaining notes are on the crystal's structure and ground state.", "Its volume ends 11% smaller and its cell's a ends 7% shorter than in the measured structure from which it began. The calculation leaves out thermal and zero-point expansion.", "An atom of Fe has a shortest bond of 1.90 Å, against 2.16 in the starting structure. So it may have ended in a lower spin state than the real crystal's, and then the structure, moments and gap aren't the real one's."]}, "run_times": {"this_property": ["r²SCAN+rVV10 relaxation in a fixed cell, 11 runs (55 atoms, 64 k-points): from 23 s (1 step) to 5.3 min (7 steps) on 16 vCPUs, summing to 21 min.", "r²SCAN+rVV10 single point with band energies, 3 runs (55 atoms): from 14 s (16 k-points, bands at 55 k-points) to 32 s (18 k-points, bands at 55 k-points) on 16 vCPUs, summing to 61 s.", "Together these used 5.8 vCPU-hours."]}}